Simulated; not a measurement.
{"formula": "NbB", "space_group": "Cmcm", "property": "sound speeds, the Debye temperature, and rough estimates of the thermal conductivity", "method": {"name": "Christoffel's equation for sound, starting from the crystal as relaxed in SCAN", "program": "VASP 6.6.1", "run_in": "SCAN", "by_quantity": ["Debye temperature, longitudinal speed of sound, transverse speed of sound: SCAN, from the elastic constants"], "in_general": "The elastic constants, from strained cells in the ground state's own method, give the speeds and the Debye temperature. Cahill's model gives the conductivity of a glass, and Slack's formula a rough one for the crystal, with no scattering calculated and the anharmonicity guessed from Poisson's ratio. In our test on 51 measured crystals, with r²SCAN's elastic constants, Slack's was typically off by a factor of 2.6, either way. The ground state's own program gives the stresses. Our own scripts fit the elastic constants to them, and apply the published formulas."}, "values": {"longitudinal_sound_speed_of_a_polycrystal_in_km/s": 8.48, "shear_sound_speed_of_a_polycrystal_in_km/s": 5.2, "Debye_mean_of_the_sound_speeds_in_km/s": 5.73, "highest_sound_speed_in_any_direction_in_km/s": 8.87, "lowest_sound_speed_in_any_direction_in_km/s": 4.82, "acoustic_impedance_of_a_polycrystal_in_MRayl": 64.2, "Debye_temperature_from_the_elastic_constants_in_K": 758, "least_lattice_thermal_conductivity_at_300_K_by_Cahill's_model_in_W/(m_K)": 1.5, "lattice_thermal_conductivity_at_300_K_by_Slack's_formula_in_W/(m_K)": null}, "structure": {"cell": {"a": 3.301, "b": 8.732, "c": 3.16}, "sites": [["Nb", "4c", 0, 0.1454, 0.25], ["B", "4c", 0, 0.4417, 0.25]], "relaxed_in": "SCAN", "starting_structure": "a measured one from the Crystallography Open Database"}, "notes_on_the_results": {"notes": ["Sound, from the elastic constants by VASP's SCAN: in a polycrystal 8.48 km/s lengthwise and 5.20 in shear, from a bulk modulus of 272 GPa, a shear modulus of 204 GPa and a density of 7.56 g/cm³. Its acoustic impedance is 64.2 MRayl.", "The three waves' speeds in km/s are 8.10, 5.72 and 5.24 along a; 8.47, 5.24 and 4.99 along b; 8.50, 5.72 and 4.99 along c. Over all directions they range from 4.82 to 8.87.", "Debye temperature: 758 K, from a mean speed of 5.73 km/s, which is over the single crystal's directions and weights the slowest waves most.", "Cahill's model gives 1.50 W/(m K) at 300 K for the conductivity that its lattice would have as a glass, which is roughly the least that it could have.", "In SCAN it is a metal, whose electrons carry and scatter heat, so Slack's estimate is left out."]}, "run_times": {"this_calculation": ["The learned potential PET-OMat, finite-difference Hessian to precondition DFT's relaxation, 6 runs (4 atoms): 9 to 10 s each on 4 vCPUs (AMD EPYC), summing to 59 s.", "VASP, SCAN relaxation in a fixed cell for the elastic constants, 6 runs (4 atoms, 11,132 k-points): from 12 min to 20 min (both of those: 3 steps) on 32 vCPUs, summing to 97 min.", "Together these used 52 vCPU-hours."]}}